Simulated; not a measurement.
{"formula": "Hg3Tl4O2", "space_group": "C2/m", "property": "optical response and colour of a metal", "method": {"name": "r²SCAN+rVV10", "program": "dft", "known_error": "In our tests on 21 metals, its reflectance near 633 nm missed the measured one by 4 percentage points in the median, but by 19 to 28 in copper, TiN and AuAl₂, and in an earlier test by 38 in VN."}, "notes": ["The spectrum is that of independent particles, without local fields or spin–orbit coupling. The free electrons' damping isn't calculated, but taken as 0.1 eV. The transitions between bands are smeared by 0.1 eV, and their lifetimes, which would smooth peaks and dips, are left out.", "A reflectance is a flat surface's at normal incidence, and the colour is that of its mirror reflection in daylight. They and ε are means over polarisations. The film is free-standing and has that mean ε, and the sunlight is AM1.5G. The sphere is far smaller than the wavelength, and a value for a range is a mean over photon energy."], "caution": "The crystal's structure or ground state is in some doubt; see the notes after the results.", "structure": {"cell": {"a": 16.486, "b": 3.46, "c": 8.197, "beta": 106.58}, "sites": [["Hg", "2a", 0, 0, 0], ["Hg", "4i", 0.1537, 0, 0.4955], ["Tl", "4i", 0.203, 0, 0.1429], ["Tl", "4i", 0.4455, 0, 0.2831], ["O", "4i", 0.3281, 0, 0.0612]], "relaxed_in": "r²SCAN+rVV10", "starting_structure": "a calculated one from the Alexandria database"}, "values": {"unscreened_plasma_energy_of_free_electrons_eV": null, "polarisation_of_plasmon_and_onset": "none, as they are those of the mean ε", "lowest_plasmon_eV": null, "interband_onset_eV": null, "reflectance_percent": {"450 nm": 47, "550 nm": 46, "633 nm": 48, "650 nm": 49}, "permittivity_at_633_nm": {"ε1": 6.9, "ε2": 18}, "interband_ε2": {"0.5 eV": 17, "0.75 eV": 9.4, "1 eV": 9.5, "1.25 eV": 11, "1.5 eV": 16, "2 eV": 17, "3 eV": 13, "5 eV": 5.4}, "colour_CIELAB": {"L*": 74, "a*": 1, "b*": 0, "C*": 1}, "sunlight_absorbed_by_an_opaque_piece_percent": 55, "daylight_through_a_10_nm_film_percent": 27, "width_of_hyperbolic_range_eV": 0.0, "absorption_of_a_small_sphere_in_water_um2_per_um3": {"400 to 700 nm": 13, "700 to 1350 nm": 2.9}, "mean_interband_ε2_from_800_to_2500_nm": 12}, "ground_state": {"method": "r²SCAN+rVV10", "program": "dft", "energy_above_hull_meV_per_atom": 88, "magnetic_order": "none"}, "notes_on_the_results": {"notes": ["In this method it is a semimetal, whose few free carriers depend on how the Fermi level is smeared. Their plasma energy comes out about 0.4 eV (0.4 at 13° from c, 0.4 along b and 0.2 at 30° from a), which is too rough to count as a value, and the plasmon gets none either.", "Up to 8 eV, the mean ε₂ of the transitions between bands has local peaks of 18 at 0.4 eV and 21 at 1.8 eV. It is already over 1 at 0.3 eV, the lowest energy that is looked at, so no onset is given.", "At 633 nm, by axis, ε is −2.9 + 27i at 21° from c, 8.3 + 13i along b and 15 + 14i at 37° from a. Depending on the polarisation, the reflectance runs from 40 to 60%, a contrast of 20 points.", "The absorption of a small sphere of it in water has no strong, clear peak between 0.5 and 5 eV, but rises to 93 μm² per μm³ by 5 eV. The sphere's plasmon needs ε₁ near −3.5 and a small ε₂.", "From 1.88 eV to 4.29 eV, ε₁ is negative for one polarisation and positive for another, and that is the widest of several such stretches. But to count as hyperbolic it has to be larger in size than ε₂ in both, and no such range is 0.05 eV wide. Within that stretch it comes nearest at 3.60 eV, where ε is −3.4 + 11i at 35° from c and 2.5 + 8.7i at 52° from a.", "The remaining notes are on the crystal's structure and ground state.", "The ground state's bands, in r²SCAN+rVV10, touch or overlap only slightly, and that functional can close a real gap."]}, "run_times": {"this_property": ["r²SCAN+rVV10 single point with independent-particle optics (9 atoms, 160 k-points, 80-point k-mesh for the optics, 125 bands, k·p interpolation between the k-points): 72 s on 4 vCPUs (Intel Xeon)."]}}